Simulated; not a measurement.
{"formula": "BaCaFeN2", "space_group": "C2/m", "property": "dielectric response", "method": {"name": "r²SCAN finite displacements for the vibrations and the Born charges, by forces and Berry phases, and HSE06 perturbation theory for the electronic permittivity, at 0 K, in its magnetic order", "program": "dft", "known_error": "In our tests of this method on magnetic insulators in which HSE06 gave a value, most of them with a U, the electronic permittivity was typically 5% from the measured one (12 crystals, whose mean errors reached 10%), and the static one typically 7% (15, many measured at room temperature, whose mean errors reached 21%)."}, "notes": ["Perturbation theory here doesn't take r²SCAN with spin, so the electronic permittivity is HSE06's, on the same structure.", "The indices and the reflectance, at normal incidence, hold well below the gap and above the vibrations, and the polarisability is by Clausius and Mossotti's relation. A single permittivity is a mean over directions, and the single index and the reflectance follow from the mean electronic permittivity. The principal indices are listed lowest first, and the birefringence is their spread.", "Tensors have x along a and y in the plane of a and b, and a Born tensor is that of the atom at its site's listed position, with a row for each direction of the field. An element's sites are numbered in the structure's order.", "The listed frequencies are harmonic, at Γ and transverse, with each degenerate set given once. Stability away from Γ wasn't calculated.", "The remaining notes are on the crystal's structure and ground state.", "r²SCAN can choose the wrong magnetic order, or give one to a crystal that really has none.", "r²SCAN puts the magnetic metals Cr, Fe and Co too low in energy beside many of their compounds, so this crystal's energy above the hull may be too high."], "caution": "Some of these results are doubtful; see the notes after them.", "structure": {"cell": {"a": 12.514, "b": 4.984, "c": 8.276, "beta": 130.36}, "sites": [["Ba", "4i", 0.0765, 0, 0.3562], ["Ca", "4i", 0.3089, 0, 0.1631], ["Fe", "4i", 0.3745, 0, 0.8845], ["N", "4i", 0.1919, 0, 0.784], ["N", "4i", 0.4917, 0, 0.8177]], "relaxed_in": "r²SCAN", "starting_structure": "a calculated one, made by putting other elements into a structure from the Materials Project or the Crystallography Open Database and relaxing it with the learned potential PET-OMat"}, "values": {"static_permittivity": 13.7, "electronic_permittivity": 6.37, "ionic_permittivity": 7.33, "refractive_index": 2.52, "principal_refractive_indices": [2.367, 2.5, 2.695], "birefringence": 0.328, "reflectance_below_the_gap": 0.187, "electronic_polarisability_Å3_per_formula_unit": 15.1, "static_permittivity_tensor": [[15.9, 0, 2.5], [0, 12.0, 0], [2.5, 0, 13.2]], "electronic_permittivity_tensor": [[6.91, 0, 0.49], [0, 5.6, 0], [0.49, 0, 6.6]], "born_charges_e": [{"site": "Ba", "mean": 2.58, "tensor": [[2.53, 0, 0.35], [0, 2.45, 0], [0.22, 0, 2.75]]}, {"site": "Ca", "mean": 2.31, "tensor": [[2.56, 0, -0.31], [0, 2.59, 0], [-0.18, 0, 1.77]]}, {"site": "Fe", "mean": -0.32, "tensor": [[1.66, 0, 0.12], [0, -2.17, 0], [0.39, 0, -0.45]]}, {"site": "N1", "mean": -2.7, "tensor": [[-4.09, 0, -0.7], [0, -1.44, 0], [-1.11, 0, -2.57]]}, {"site": "N2", "mean": -1.86, "tensor": [[-2.65, 0, 0.53], [0, -1.43, 0], [0.67, 0, -1.5]]}], "infrared_active_frequencies_cm-1": [113, 144, 149, 166, 170, 265, 270, 331, 352, 467, 584, 611], "permittivity_that_each_adds": [1.38, 1.4, 0.07, 1.39, 0.32, 0.53, 0.49, 0.59, 0.18, 0.06, 0.76, 0.15], "other_optical_frequencies_cm-1": [76, 98, 106, 143, 169, 200, 230, 247, 259, 282, 308, 345, 487, 597, 612], "highest_polar_longitudinal_frequency_cm-1": 683}, "ground_state": {"method": "r²SCAN", "program": "dft", "energy_above_hull_meV_per_atom": 35, "magnetic_order": "antiferromagnetic"}, "notes_on_the_results": {"notes": ["Of the 7.33 that the ions add to the mean permittivity, 1.40 comes from the vibration at 144 cm⁻¹ (kinetic energy 44% Ba, 38% Fe and 13% N), 1.39 from that at 166 cm⁻¹ (59% Fe and 28% Ca) and 1.38 from that at 113 cm⁻¹ (46% Ba, 27% Fe, 15% Ca and 12% N). The polar vibrations' mean frequency, weighted by what each adds and taken over inverse squares, is 166 cm⁻¹.", "The lowest optical vibration's kinetic energy is 79% Ba and 10% N, and the highest one's 98% N.", "Where the gap without exact exchange is narrow or closed, as it is here, HSE06's electronic permittivity can be far off.", "The structure's symmetry forbids piezoelectricity.", "For comparison, the crystal was relaxed again and calculated wholly in PBEsol, with a U of 3.5 eV on Fe. Its volume there is 1.9% smaller. Its gap on the k-mesh is then 1.07 eV. That gives a mean electronic permittivity of 7.77 and a static one of 15.1, with the lowest vibration at 73 cm⁻¹. That relaxation, and any run in PBEsol with phonons or Berry phases, count in this record's times, but not in its values.", "The remaining notes are on the crystal's structure and ground state.", "Without a U, the gap in r²SCAN of a compound with moments on an open d shell can be several times too narrow."]}, "run_times": {"this_property": ["r²SCAN finite-difference Γ-point phonons with their ground state (20 atoms, 60 k-points, spin-polarised): 4.1 min on 16 vCPUs (AMD EPYC).", "r²SCAN single point with Berry-phase polarisation, 21 runs (20 atoms, 160 k-points, spin-polarised): 17 s to 2.3 min each on 16 vCPUs, summing to 31 min.", "HSE06 single point (20 atoms, 24 k-points, spin-polarised): 1.9 min on 16 vCPUs (Intel Xeon).", "HSE06 DFPT permittivity and Born charges with their ground state (20 atoms, 24 k-points, further k-points of its own for the field's response, spin-polarised): 14 min on 32 vCPUs (Intel Xeon).", "PBEsol+U single point, 4 runs (20 atoms, spin-polarised): from 9 s (16 k-points, light settings) to 16 s (24 k-points) on 4 vCPUs (AMD EPYC), summing to 52 s.", "PBEsol+U single point (20 atoms, 96 k-points, spin-polarised): 14 s on 16 vCPUs (AMD EPYC).", "PBEsol+U search for the lowest filling of the orbitals, 2 runs (20 atoms, 12 k-points, spin-polarised, light settings): 9 to 16 s each on 4 vCPUs (AMD EPYC).", "PBEsol+U relaxation (20 atoms, 54 k-points, spin-polarised, 6 steps): 22 s on 16 vCPUs (AMD EPYC).", "PBEsol+U single point with band energies, 3 runs (20 atoms, 96 k-points, spin-polarised): from 19 s (bands at 15 k-points) to 26 s (bands at 69 k-points) on 16 vCPUs (AMD EPYC), summing to 69 s.", "PBEsol+U DFPT Γ-point phonons, permittivity and Born charges with their ground state (20 atoms, 60 k-points, further k-points of its own for the field's response, spin-polarised): 7.0 min on 16 vCPUs (Intel Xeon).", "Together these used 20 vCPU-hours."]}}